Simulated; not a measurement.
{"formula": "PbZnSn2Cl8", "space_group": "P-1", "property": "refractive index and optical absorption", "method": {"name": "r²SCAN+rVV10 by independent particles, moved to HSE06's gap, without excitons, local fields, phonons or spin–orbit coupling", "program": "dft", "known_error": "In our tests on 54 crystals with direct gaps over 1.2 eV, it missed the refractive index measured below the gap by 3% on average, while Abbe numbers were about a quarter too high, and absorption near the edge was often only half the measured."}, "notes": ["Local fields would lower the index and the absorption most for light polarised perpendicular to its layers. In our tests on four layered semiconductors, that index less the one within the layers was 0.2 to 0.6 too high, so a large birefringence may be half the real one, and a small one many times too small or of the wrong sign. If p, d or f levels of Pb form a band edge, spin–orbit coupling mixes them, which can shrink the spread between polarisations.", "The onsets share the error of HSE06's gap. In our tests on ten halides of Tl or Pb, HSE06 without spin–orbit coupling missed the measured gap by 0.3 eV on average, either way.", "In our tests on five halides of Tl or Pb, HSE06's gap with the coupling was 0.4 to 1.0 eV narrower than the measured one.", "Coordinates of k are in the reciprocal axes of the conventional cell.", "The remaining notes are on the crystal's structure and ground state.", "Without spin–orbit coupling, the gap in r²SCAN+rVV10 of a halide of Tl or Pb is typically about 10% too narrow.", "With spin–orbit coupling a gap in r²SCAN+rVV10 is usually too narrow, so it needn't be nearer the real one than the gap without."], "caution": "Some of these results are doubtful; see the notes after them.", "values": {"refractive_index_at_long_wavelengths": 2.14, "electronic_permittivity": 4.57, "refractive_index_at_589_nm": 2.23, "refractive_index_at_589_nm_by_polarisation": {"at 42° from b": 2.17, "at 40° from a": 2.2, "at 28° from c": 2.32}, "birefringence_at_long_wavelengths": 0.121, "birefringence_at_589_nm": 0.148, "abbe_number": 17, "onset_of_direct_absorption_at_1_per_μm_eV": 3.93, "onset_above_band_gap_eV": 0.1, "onset_of_direct_absorption_at_10_per_μm_eV": 4.15, "direct_absorption_at_589_nm_per_μm": 0, "efficiency_of_an_ideal_solar_cell_0.5_μm_thick_by_direct_absorption_percent": 0.1}, "structure": {"cell": {"a": 5.927, "b": 6.877, "c": 7.738, "alpha": 87.6, "beta": 102.34, "gamma": 87.38}, "sites": [["Pb", "1a", 0, 0, 0], ["Zn", "1b", 0, 0, 0.5], ["Sn", "2i", 0.5202, 0.4119, 0.2823], ["Cl", "2i", 0.2177, 0.7994, 0.3317], ["Cl", "2i", 0.3327, 0.9452, 0.7721], ["Cl", "2i", 0.1498, 0.2875, 0.3933], ["Cl", "2i", 0.25, 0.3787, -0.0214]], "relaxed_in": "r²SCAN+rVV10", "starting_structure": "a calculated one from the Alexandria database"}, "ground_state": {"method": "r²SCAN+rVV10", "program": "dft", "energy_above_hull_meV_per_atom": 67, "magnetic_order": "none"}, "notes_on_the_results": {"notes": ["Every transition is moved up by 0.57 eV, which makes the least direct gap 3.91 eV, as in HSE06. The band gap in HSE06 is 3.83 eV, and without phonons nothing is absorbed between the two.", "The transition across r²SCAN+rVV10's least direct gap, at the zone-boundary point k = (0, 0.5, 0.5), is allowed: its Kane energy 2|p|²/m is 1.16 eV, as a mean over polarisations.", "Some polarisation reaches 1 per μm at 3.91 eV, and at 4.09 eV all of them do, a spread of 0.18 eV. The first polarisation lies at 42° from b and the last at 39° from a, 90° apart.", "Up to 11 eV, the mean ε₂, smoothed by 0.1 eV, has a peak of 7.5 at 5.7 eV.", "Spin–orbit coupling, which is left out, narrows the least direct gap by 0.57 eV, and may move the onsets by as much.", "The remaining notes are on the crystal's structure and ground state.", "The crystal's relaxation moved far from the starting structure."]}, "run_times": {"this_property": ["HSE06 single point with band energies (12 atoms, 24 k-points, bands at 6 k-points): 24 s on 16 vCPUs (Intel Xeon).", "r²SCAN+rVV10 single point with independent-particle optics (12 atoms, 60 k-points, 111 bands, k·p interpolation between the k-points): 29 s on 16 vCPUs (Intel Xeon).", "r²SCAN+rVV10 single point with independent-particle optics (12 atoms, 60 k-points, 1 k-point for the optics, 25 empty bands): 16 s on 16 vCPUs (Intel Xeon).", "Together these used 18 vCPU-minutes."]}}